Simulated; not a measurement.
{"formula": "YScPt4In2", "space_group": "P-6m2", "property": "optical response and colour of a metal", "method": {"name": "r²SCAN", "program": "dft", "known_error": "In our tests on 21 metals, its reflectance near 633 nm missed the measured one by 4 percentage points in the median, but by 19 to 28 in copper, TiN and AuAl₂, and in an earlier test by 38 in VN."}, "notes": ["The spectrum is that of independent particles, without local fields or spin–orbit coupling. The free electrons' damping isn't calculated, but taken as 0.1 eV. The transitions between bands are smeared by 0.1 eV, and their lifetimes, which would smooth peaks and dips, are left out.", "A reflectance is a flat surface's at normal incidence, and the colour is that of its mirror reflection in daylight. They and ε are means over polarisations. The film is free-standing and has that mean ε, and the sunlight is AM1.5G. The sphere is far smaller than the wavelength, and a value for a range is a mean over photon energy. The dip is the lowest clear local minimum from 390 to 750 nm, and its place is only rough.", "The lowest plasmon is taken as the first energy at which ε₁ rises through zero with an ε₂ under 2, or under 5 if that zero is sharp. The strongest peak of energy loss can lie far higher. Over 8 eV ε₁ often grazes zero, so the plasmon can be many eV wide, and another zero could have counted. Its energy hasn't been tested against measurement."], "values": {"unscreened_plasma_energy_of_free_electrons_eV": 4.56, "least_unscreened_plasma_energy_over_polarisations_eV": 3.85, "polarisation_of_plasmon_and_onset": "across c", "lowest_plasmon_eV": 11.97, "interband_onset_eV": null, "reflectance_percent": {"450 nm": 45, "550 nm": 43, "633 nm": 48, "650 nm": 50}, "permittivity_at_633_nm": {"ε1": -1.2, "ε2": 12}, "dip_in_reflectance": {"wavelength_nm": 530, "reflectance_percent": 43}, "interband_ε2": {"0.5 eV": 84, "0.75 eV": 43, "1 eV": 25, "1.25 eV": 18, "1.5 eV": 16, "2 eV": 12, "3 eV": 13, "5 eV": 7.7}, "plasmonic_quality_−ε1/ε2_at_633_nm": 0.09, "colour_CIELAB": {"L*": 73, "a*": 2, "b*": -1, "C*": 3}, "sunlight_absorbed_by_an_opaque_piece_percent": 42, "daylight_through_a_10_nm_film_percent": 34, "width_of_hyperbolic_range_eV": 0.0, "absorption_of_a_small_sphere_in_water_um2_per_um3": {"400 to 700 nm": 18, "700 to 1350 nm": 6.8}, "mean_interband_ε2_from_800_to_2500_nm": 33}, "structure": {"cell": {"a": 4.512, "c": 8.817}, "sites": [["Y", "1a", 0, 0, 0], ["Sc", "1d", "1/3", "2/3", 0.5], ["Pt", "2g", 0, 0, 0.3465], ["Pt", "2h", "1/3", "2/3", 0.1646], ["In", "2i", "2/3", "1/3", 0.2585]], "relaxed_in": "r²SCAN", "starting_structure": "a calculated one from the Open Quantum Materials Database"}, "ground_state": {"method": "r²SCAN", "program": "dft", "energy_above_hull_meV_per_atom": 22, "magnetic_order": "none"}, "notes_on_the_results": {"notes": ["The free electrons' plasma energy is 4.56 eV (4.9 across c and 3.8 along c). The plasmon is given for light polarised across c, where the crystal conducts best. That polarisation's ε₁ first rises through zero at 2.08 eV, but with an ε₂ of 11 that is too damped to count as a plasmon. The lowest zero that is sharp, or has little loss, is the plasmon at 11.97 eV.", "For light polarised across c, the ε₂ of the transitions between bands is already over 1 at 0.3 eV, the lowest energy that is looked at, so no onset is given. A clear window, in which it stays under 1 just above the plasmon, is looked for only where the plasmon lies under 5 eV.", "At 633 nm, by axis, ε is −2.1 + 11i across c and 0.79 + 15i along c.", "The absorption of a small sphere of it in water has no strong, clear peak between 0.5 and 5 eV, but rises to 65 μm² per μm³ by 5 eV. The sphere's plasmon needs ε₁ near −3.5 and a small ε₂.", "From 1.33 eV to 2.07 eV, ε₁ is negative for one polarisation and positive for another, and that is the widest of several such stretches. But to count as hyperbolic it has to be larger in size than ε₂ in both, and no such range is 0.05 eV wide. Within that stretch it comes nearest at 1.64 eV, where ε is −9.3 + 14i across c and 3.2 + 16i along c."]}, "run_times": {"this_property": ["r²SCAN single point with independent-particle optics (8 atoms, 500 k-points, 138 bands, k·p interpolation between the k-points): 90 s on 4 vCPUs (AMD EPYC)."]}}